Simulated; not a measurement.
{"material": "amorphous SiTiO₄ on monolayer WS₂", "family": "amorphous insulators on monolayer channels", "design": {"channel": "WS2", "host": "Si", "guest": "Ti", "share": 0.5, "nitrogen": 0}, "what": "one periodic stack of amorphous SiTiO₄ and monolayer WS₂, with two interfaces", "formula": "Ti20W12H8O84S24Si20", "method": "A stack is periodic, with one perfect trigonal prismatic sheet of 12 formula units between the two faces of a film of the insulator. The film was melted and quenched alone by the learned potential PET-MAD, with every mass set to 25 u, and four hydrogens on each face, which extra anions balance (two H₂O in an oxide). Restraints kept it within 21 Å, the anions apart, and each hydrogen on an anion near its face. That potential, with D3's dispersion, laid the sheet on the film and set the stack's height. Then r²SCAN+rVV10 relaxed its atoms for up to about eight steps at Γ, and r²SCAN at one other k-point lined up the sheet and the film's middle by the potentials at their atoms. The insulator's edges are medians over 6 cells of the glass alone, which PET-MAD quenched and r²SCAN relaxed. They are from PBE0 with 1/ε∞ of exact exchange, in one snapshot of PET-MAD's zero-point and 300 K vibrations. The sheet is cut from the 2H crystal, as r²SCAN+rVV10 relaxes that. Its edges are the free sheet's in HSE06, each moved as spin–orbit coupling moves r²SCAN's. The code is our DFT code, but for the crystal, the spin–orbit shifts and the glass's ε∞, which are VASP's.", "check_against_measurements": {"summary": "This method failed its check, against 20 barriers for holes by photoemission on MoS₂ and WS₂ of one or more layers. A change of insulator was 1.31 eV off (root mean square), where 0.5 was allowed and predicting no change gives 1.28. The values were 1.0 eV off, and the worst, one each of TiO₂ and ZnO, 2.5 eV. Three changes of channel on silica were 0.95 eV off, against 0.57. Six conduction edges by internal photoemission were from 0.4 eV too low to 1.4 eV too high. These figures are from before hydrogen was tethered to the anions in the melt. The channel's gap, which the barrier for electrons subtracts, is unchecked, as are the density, the permittivity and the bonds.", "properties": {}}, "caveats": ["The barriers rest on the dipoles of the film's faces, which the potential and the assumed amount of hydrogen set, and the standard errors leave that out. The potential feels no long-range field, and nothing keeps a film unpolarised. So a stack's barriers are for the film's middle, between faces whose own can differ by 2 eV. An insulator that is grown on a sheet may meet it quite differently, and its screening of the sheet's gap isn't included.", "A stack has a gap if r²SCAN gives it over 0.3 eV at its one k-point. The others are averaged in, and the mean is unsound if they are the majority.", "By our own rule, a cell is partly crystallised if its cations' strongest Bragg peak is over half a perfect crystal's. Glassy ones have 0.15 to 0.4 of it, and some lie between.", "The hybrid's gaps of these glasses can miss those of real films by about 2 eV either way. Silica's is 9.9 eV against a measured 8.9 (Afanas'ev and Stesmans, 2000).", "The quick quench leaves defects in some films, such as molecules of water, or silicon with under four anions."], "against_photoemission": "This very pair wasn't compared. In the check's SiO₂ on monolayer WS₂, the barrier for holes is 0.97 eV above one group's measured value. In the check's SiO₂ on multilayer WS₂, the insulator's conduction edge over the channel's valence edge is 0.59 eV above one group's measured value, and the barrier for holes is 0.85 eV above one group's measured value. This design may miss by another amount.", "this_stack": {"electron_barrier_ev": 0.725, "hole_barrier_ev": 3.765, "r2scan_gap_at_one_k_point_ev": 1.343}, "mean_of_all_stacks": {"electron_barrier_ev": 0.692, "hole_barrier_ev": 3.798, "percent_with_a_gap": 100.0}, "partly_crystallised": false, "strongest_bragg_peak_of_the_cations": 0.232, "closest_pair_across_without_hydrogen": {"atoms": "S–Ti", "angstrom": 2.7}, "hydrogens_on_no_anion": 0, "oxygens_with_two_or_more_hydrogens": 1, "silicons_with_under_four_anions": 0, "quench_ps": 13.8, "structure_from_learned_potential": {"lattice_angstrom": [[10.97, 0.0, 0.0], [-5.485, 9.5, 0.0], [0.0, 0.0, 26.039]], "sites_fractional": [["W", 0.1622, 0.6582, 0.0597], ["S", 0.8284, 0.3245, 0.9992], ["S", 0.8303, 0.3252, 0.119], ["W", 0.3288, 0.9904, 0.06], ["S", 0.9956, 0.6577, 0.9993], ["S", 0.9948, 0.6576, 0.1195], ["W", 0.16, 0.1563, 0.0582], ["S", 0.8289, 0.8239, 0.9987], ["S", 0.8278, 0.8248, 0.1192], ["W", 0.3284, 0.4918, 0.0581], ["S", 0.9942, 0.1574, 0.9982], ["S", 0.994, 0.1571, 0.1178], ["W", 0.4951, 0.8242, 0.0596], ["S", 0.1617, 0.4929, 0.9989], ["S", 0.1626, 0.49, 0.1188], ["W", 0.4959, 0.3242, 0.058], ["S", 0.1621, 0.9885, 0.9999], ["S", 0.1612, 0.9924, 0.1193], ["W", 0.6617, 0.6582, 0.059], ["S", 0.3268, 0.3235, 0.9978], ["S", 0.3284, 0.3243, 0.1171], ["W", 0.8281, 0.9902, 0.0586], ["S", 0.4957, 0.6588, 0.9991], ["S", 0.4942, 0.6569, 0.1191], ["W", 0.663, 0.1574, 0.0597], ["S", 0.3289, 0.8248, 0.9997], ["S", 0.3292, 0.8245, 0.12], ["W", 0.8288, 0.4915, 0.0591], ["S", 0.4974, 0.156, 0.0003], ["S", 0.4954, 0.1592, 0.1192], ["W", 0.9944, 0.8237, 0.0594], ["S", 0.6628, 0.492, 0.999], ["S", 0.6607, 0.4905, 0.1186], ["W", 0.9956, 0.3243, 0.0585], ["S", 0.6613, 0.9908, 0.9993], ["S", 0.6623, 0.9904, 0.1194], ["Ti", 0.5497, 0.7168, 0.3783], ["O", 0.7638, 0.6326, 0.794], ["O", 0.8019, 0.2164, 0.4137], ["Ti", 0.9741, 0.3364, 0.4388], ["O", 0.6121, 0.7999, 0.6227], ["O", 0.7523, 0.0745, 0.3085], ["O", 0.8059, 0.3723, 0.793], ["O", 0.0468, 0.2127, 0.3027], ["Ti", 0.2598, 0.2654, 0.8912], ["Si", 0.2328, 0.1405, 0.5716], ["O", 0.6155, 0.8417, 0.2355], ["Si", 0.4794, 0.788, 0.8371], ["O", 0.4002, 0.6818, 0.3392], ["O", 0.5735, 0.3856, 0.7722], ["O", 0.1734, 0.4907, 0.2895], ["Ti", 0.3982, 0.3671, 0.3908], ["O", 0.1486, 0.3548, 0.8899], ["Ti", 0.482, 0.9401, 0.7394], ["O", 0.3172, 0.5231, 0.6742], ["O", 0.0815, 0.9725, 0.7764], ["O", 0.5167, 0.2768, 0.5032], ["Si", 0.9766, 0.9364, 0.718], ["Ti", 0.7257, 0.1691, 0.6747], ["Ti", 0.6857, 0.8371, 0.6851], ["O", 0.0374, 0.8339, 0.6992], ["O", 0.0726, 0.0692, 0.5923], ["O", 0.82, 0.1225, 0.6226], ["Ti", 0.6607, 0.5076, 0.7192], ["O", 0.1766, 0.7121, 0.3251], ["Ti", 0.4307, 0.87, 0.4622], ["Si", 0.2341, 0.9716, 0.7844], ["Ti", 0.7951, 0.502, 0.8327], ["Si", 0.0733, 0.1138, 0.262], ["O", 0.9285, 0.1414, 0.8373], ["O", 0.5672, 0.3901, 0.6673], ["O", 0.0934, 0.325, 0.6333], ["O", 0.5285, 0.5489, 0.4016], ["O", 0.9227, 0.9803, 0.2487], ["Ti", 0.7076, 0.1683, 0.3505], ["O", 0.0182, 0.7123, 0.4035], ["O", 0.2989, 0.4979, 0.487], ["Si", 0.4223, 0.5926, 0.721], ["O", 0.3631, 0.1463, 0.9069], ["O", 0.4496, 0.7542, 0.7254], ["O", 0.6773, 0.4304, 0.8847], ["O", 0.5256, 0.6635, 0.5386], ["O", 0.4184, 0.3704, 0.8592], ["O", 0.4432, 0.2339, 0.3731], ["O", 0.5531, 0.1309, 0.7111], ["O", 0.0435, 0.5867, 0.7533], ["O", 0.0798, 0.3779, 0.3818], ["Si", 0.6609, 0.7995, 0.5629], ["Ti", 0.7448, 0.9154, 0.279], ["Si", 0.4203, 0.1082, 0.5037], ["Si", 0.9432, 0.4122, 0.7583], ["O", 0.0578, 0.398, 0.7957], ["O", 0.75, 0.3333, 0.3209], ["O", 0.6944, 0.951, 0.5404], ["O", 0.8832, 0.3129, 0.7082], ["O", 0.9652, 0.7138, 0.5033], ["O", 0.3991, 0.0431, 0.4455], ["Si", 0.2197, 0.3278, 0.4909], ["O", 0.5919, 0.6377, 0.7079], ["O", 0.1093, 0.5797, 0.6531], ["O", 0.9699, 0.7088, 0.6053], ["O", 0.8311, 0.5527, 0.6942], ["O", 0.3429, 0.1179, 0.8116], ["Ti", 0.4462, 0.2056, 0.6746], ["Si", 0.8727, 0.6849, 0.5557], ["Ti", 0.0053, 0.0243, 0.8384], ["O", 0.6242, 0.1715, 0.6176], ["O", 0.5031, 0.8191, 0.898], ["O", 0.3526, 0.7523, 0.5149], ["Si", 0.1748, 0.7848, 0.3782], ["Si", 0.3604, 0.6151, 0.5316], ["Ti", 0.136, 0.6577, 0.8174], ["O", 0.7957, 0.778, 0.5574], ["O", 0.5918, 0.7417, 0.8151], ["O", 0.862, 0.901, 0.6643], ["O", 0.1451, 0.2101, 0.2105], ["O", 0.5537, 0.8337, 0.4326], ["Si", 0.2781, 0.66, 0.2984], ["O", 0.6711, 0.9939, 0.7068], ["O", 0.5067, 0.0323, 0.5245], ["O", 0.0092, 0.5092, 0.4627], ["O", 0.1801, 0.2353, 0.8158], ["O", 0.334, 0.2132, 0.722], ["O", 0.2665, 0.0539, 0.528], ["O", 0.3127, 0.6754, 0.8292], ["O", 0.6983, 0.7986, 0.3383], ["O", 0.2819, 0.7785, 0.4194], ["Si", 0.1464, 0.3639, 0.3279], ["O", 0.9773, 0.5812, 0.8572], ["O", 0.7512, 0.5174, 0.556], ["O", 0.0518, 0.2644, 0.4838], ["O", 0.3065, 0.9289, 0.7379], ["O", 0.0437, 0.105, 0.7037], ["O", 0.5148, 0.9336, 0.8059], ["Ti", 0.9974, 0.1363, 0.639], ["Si", 0.1898, 0.4962, 0.6359], ["O", 0.1891, 0.0761, 0.2829], ["O", 0.2361, 0.954, 0.3667], ["Ti", 0.6889, 0.1101, 0.5619], ["O", 0.3368, 0.1557, 0.6181], ["O", 0.8505, 0.8538, 0.854], ["Si", 0.0729, 0.2931, 0.8347], ["O", 0.105, 0.0713, 0.8943], ["O", 0.516, 0.0452, 0.3604], ["Si", 0.947, 0.6147, 0.4536], ["O", 0.2629, 0.5525, 0.5811], ["O", 0.7765, 0.5008, 0.4506], ["O", 0.3787, 0.4762, 0.765], ["O", 0.3426, 0.7377, 0.2451], ["O", 0.1817, 0.8379, 0.8238], ["O", 0.2974, 0.3753, 0.3391], ["O", 0.2632, 0.2866, 0.5449], ["O", 0.7745, 0.2676, 0.5225], ["Ti", 0.7063, 0.3888, 0.5068], ["Ti", 0.005, 0.669, 0.6689], ["Ti", 0.383, 0.3116, 0.7843], ["O", 0.2794, 0.2773, 0.4436], ["Si", 0.3961, 0.073, 0.3825], ["O", 0.823, 0.8713, 0.7546], ["Si", 0.7505, 0.7711, 0.8062], ["H", 0.236, 0.2915, 0.2162], ["H", 0.1726, 0.0168, 0.3125], ["H", 0.4467, 0.7797, 0.2402], ["H", 0.8205, 0.3874, 0.2959], ["H", 0.5764, 0.3997, 0.8798], ["H", 0.2958, 0.0566, 0.9219], ["H", 0.3686, 0.126, 0.8688], ["H", 0.5955, 0.8804, 0.9118]]}, "structure_after_r2scan": {"lattice_angstrom": [[10.97, 0.0, 0.0], [-5.485, 9.5, 0.0], [0.0, 0.0, 26.039]], "sites_fractional": [["W", 0.1428, 0.653, 0.0625], ["S", 0.8094, 0.3191, 0.0018], ["S", 0.8112, 0.3204, 0.1226], ["W", 0.31, 0.9859, 0.0627], ["S", 0.976, 0.6525, 0.002], ["S", 0.9754, 0.6522, 0.1226], ["W", 0.1406, 0.1512, 0.0608], ["S", 0.8092, 0.8186, 0.0016], ["S", 0.8081, 0.8182, 0.1226], ["W", 0.3088, 0.4875, 0.0605], ["S", 0.9732, 0.1517, 0.0011], ["S", 0.9758, 0.1519, 0.1216], ["W", 0.4758, 0.819, 0.0623], ["S", 0.141, 0.4879, 0.0014], ["S", 0.144, 0.4857, 0.1222], ["W", 0.4774, 0.3191, 0.0605], ["S", 0.1423, 0.9827, 0.0022], ["S", 0.142, 0.9872, 0.1223], ["W", 0.6419, 0.6521, 0.0618], ["S", 0.308, 0.3191, 0.9993], ["S", 0.31, 0.3198, 0.1193], ["W", 0.8093, 0.9852, 0.062], ["S", 0.4771, 0.6546, 0.0011], ["S", 0.4743, 0.6509, 0.122], ["W", 0.6445, 0.1528, 0.0629], ["S", 0.3093, 0.8196, 0.002], ["S", 0.3096, 0.8193, 0.123], ["W", 0.8092, 0.4858, 0.062], ["S", 0.4799, 0.1506, 0.0029], ["S", 0.4769, 0.1546, 0.1225], ["W", 0.9751, 0.8185, 0.0623], ["S", 0.6442, 0.4873, 0.0012], ["S", 0.6411, 0.4846, 0.1218], ["W", 0.9765, 0.3194, 0.0617], ["S", 0.643, 0.9862, 0.0024], ["S", 0.6432, 0.9851, 0.1228], ["Ti", 0.5501, 0.704, 0.3754], ["O", 0.7686, 0.6446, 0.7933], ["O", 0.8171, 0.1986, 0.415], ["Ti", 0.9844, 0.3264, 0.4417], ["O", 0.6232, 0.8033, 0.6183], ["O", 0.7389, 0.0669, 0.3049], ["O", 0.8111, 0.3924, 0.7885], ["O", 0.0403, 0.1907, 0.3086], ["Ti", 0.2607, 0.2811, 0.8973], ["Si", 0.2481, 0.142, 0.5754], ["O", 0.6103, 0.8298, 0.2331], ["Si", 0.4868, 0.8051, 0.8339], ["O", 0.3986, 0.6665, 0.3369], ["O", 0.5738, 0.3976, 0.7737], ["O", 0.1657, 0.4696, 0.2918], ["Ti", 0.4031, 0.3562, 0.3897], ["O", 0.1503, 0.3692, 0.8905], ["Ti", 0.4931, 0.9567, 0.7344], ["O", 0.3151, 0.5246, 0.6771], ["O", 0.0877, 0.9871, 0.7747], ["O", 0.5285, 0.2719, 0.5012], ["Si", 0.9816, 0.9411, 0.7166], ["Ti", 0.7378, 0.1777, 0.6692], ["Ti", 0.6926, 0.8413, 0.6814], ["O", 0.0448, 0.8383, 0.7001], ["O", 0.0838, 0.0702, 0.5916], ["O", 0.8333, 0.1232, 0.6192], ["Ti", 0.6592, 0.5098, 0.7187], ["O", 0.1775, 0.6999, 0.322], ["Ti", 0.4401, 0.8672, 0.4566], ["Si", 0.2446, 0.9947, 0.7799], ["Ti", 0.8072, 0.5202, 0.832], ["Si", 0.0676, 0.1014, 0.2636], ["O", 0.9319, 0.1555, 0.8366], ["O", 0.5629, 0.3836, 0.6701], ["O", 0.1047, 0.3338, 0.628], ["O", 0.5347, 0.5381, 0.3984], ["O", 0.9159, 0.9736, 0.2475], ["Ti", 0.7108, 0.1542, 0.355], ["O", 0.0249, 0.7047, 0.4017], ["O", 0.3051, 0.494, 0.4885], ["Si", 0.4257, 0.6041, 0.7216], ["O", 0.3572, 0.1537, 0.9089], ["O", 0.4502, 0.7654, 0.7229], ["O", 0.6907, 0.4482, 0.8845], ["O", 0.5378, 0.6659, 0.5345], ["O", 0.4185, 0.3817, 0.8631], ["O", 0.4479, 0.2216, 0.3723], ["O", 0.5776, 0.1514, 0.7093], ["O", 0.0528, 0.5973, 0.7479], ["O", 0.0953, 0.3676, 0.3862], ["Si", 0.6742, 0.7996, 0.5589], ["Ti", 0.7381, 0.9082, 0.2767], ["Si", 0.43, 0.1034, 0.504], ["Si", 0.9484, 0.4237, 0.7553], ["O", 0.0598, 0.4138, 0.7965], ["O", 0.7401, 0.3209, 0.3318], ["O", 0.7143, 0.9519, 0.5356], ["O", 0.8933, 0.3205, 0.7061], ["O", 0.9776, 0.7095, 0.5019], ["O", 0.3786, 0.0304, 0.4476], ["Si", 0.2325, 0.3245, 0.4928], ["O", 0.5921, 0.6432, 0.7061], ["O", 0.1123, 0.5821, 0.6503], ["O", 0.9807, 0.7143, 0.6047], ["O", 0.832, 0.5578, 0.693], ["O", 0.3442, 0.1323, 0.8134], ["Ti", 0.4355, 0.2017, 0.6855], ["Si", 0.885, 0.6823, 0.5541], ["Ti", 0.0129, 0.0422, 0.8376], ["O", 0.6395, 0.1705, 0.6113], ["O", 0.5089, 0.841, 0.8943], ["O", 0.3631, 0.7541, 0.5107], ["Si", 0.1796, 0.7749, 0.375], ["Si", 0.3724, 0.6194, 0.5298], ["Ti", 0.1459, 0.6684, 0.8125], ["O", 0.8055, 0.7729, 0.5546], ["O", 0.6005, 0.7594, 0.8129], ["O", 0.8677, 0.8965, 0.6626], ["O", 0.1458, 0.2107, 0.2159], ["O", 0.5585, 0.8198, 0.4305], ["Si", 0.2732, 0.6389, 0.2966], ["O", 0.6738, 0.9982, 0.7008], ["O", 0.5259, 0.0322, 0.5182], ["O", 0.0189, 0.5033, 0.4621], ["O", 0.182, 0.2509, 0.8155], ["O", 0.3256, 0.2311, 0.7272], ["O", 0.287, 0.0513, 0.536], ["O", 0.322, 0.6872, 0.8259], ["O", 0.6983, 0.7932, 0.3359], ["O", 0.289, 0.7706, 0.4153], ["Si", 0.147, 0.3459, 0.3301], ["O", 0.9908, 0.602, 0.8536], ["O", 0.767, 0.5137, 0.5558], ["O", 0.0634, 0.2582, 0.4882], ["O", 0.3292, 0.9808, 0.7294], ["O", 0.0453, 0.109, 0.7009], ["O", 0.52, 0.9485, 0.8008], ["Ti", 0.0108, 0.1455, 0.6357], ["Si", 0.1992, 0.5044, 0.6344], ["O", 0.1815, 0.0565, 0.2802], ["O", 0.2421, 0.9443, 0.363], ["Ti", 0.7059, 0.1091, 0.5568], ["O", 0.3396, 0.1553, 0.626], ["O", 0.8596, 0.8692, 0.8519], ["Si", 0.0762, 0.3081, 0.8352], ["O", 0.1065, 0.0905, 0.8951], ["O", 0.5215, 0.0284, 0.373], ["Si", 0.9573, 0.6085, 0.4524], ["O", 0.2863, 0.5697, 0.5825], ["O", 0.7861, 0.496, 0.4499], ["O", 0.3868, 0.4967, 0.7687], ["O", 0.3337, 0.7083, 0.2417], ["O", 0.1995, 0.8502, 0.8123], ["O", 0.2997, 0.3578, 0.3375], ["O", 0.2833, 0.2871, 0.5464], ["O", 0.7949, 0.269, 0.519], ["Ti", 0.7187, 0.3852, 0.506], ["Ti", 0.0088, 0.6717, 0.6692], ["Ti", 0.3847, 0.3305, 0.7895], ["O", 0.291, 0.2741, 0.445], ["Si", 0.3963, 0.0614, 0.3849], ["O", 0.8279, 0.881, 0.7524], ["Si", 0.7579, 0.7848, 0.8048], ["H", 0.2458, 0.2448, 0.2151], ["H", 0.1747, 0.9996, 0.3095], ["H", 0.4378, 0.7558, 0.2369], ["H", 0.7501, 0.3547, 0.2971], ["H", 0.589, 0.4142, 0.8815], ["H", 0.2924, 0.0638, 0.9245], ["H", 0.3632, 0.1339, 0.8707], ["H", 0.5993, 0.9093, 0.9079]]}, "definitions": "The barrier for holes is the channel's valence edge less the insulator's, and that for electrons is the insulator's conduction edge less the channel's. By our own rule, the glass's valence edge passes over one filled level for every 20 anions, which in oxides usually puts it 0.2 to 0.7 eV under the highest, and with nitrogen can put it further. Its conduction edge passes over up to as many empty levels that are spread over fewer than ten atoms.", "run_times": ["r²SCAN and HSE06 on the channel in our DFT code, 2 runs (3 to 12 atoms): 22 to 28 s each on 16 vCPUs (AMD EPYC, Intel Xeon).", "melt, quench and vibrations of the glass with PET-MAD, 6 runs (108 atoms): 1,523 to 1,794 s each on 4 vCPUs (AMD EPYC).", "r²SCAN relaxation of the glass in our DFT code, 6 runs (108 atoms): 120 to 545 s each on 16 vCPUs (AMD EPYC, Intel Xeon).", "levels of the glass in our DFT code, once with HSE06 and twice with dielectric-dependent PBE0, 6 runs (108 atoms): 301 to 599 s each on 16 vCPUs (AMD EPYC, Intel Xeon).", "melt and quench of the film with PET-MAD, 16 runs (132 atoms): 2,053 to 3,005 s each on 4 vCPUs (AMD EPYC).", "relaxation of the sheet on the film with PET-MAD and D3, 16 runs (168 atoms): 246 to 609 s each on 4 vCPUs (AMD EPYC, Intel Xeon).", "r²SCAN+rVV10 relaxation of the stack in our DFT code, 16 runs (168 atoms): 70 to 184 s each on 16 vCPUs (AMD EPYC, Intel Xeon)."]}